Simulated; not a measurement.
{"formula": "CdTe", "space_group": "F-43m", "property": "the elastic constants, and the bulk, shear and Young's moduli", "method": {"name": "small strains, starting from the crystal as relaxed in vdW-DF3-opt2", "program": "VASP 6.6.1", "run_in": "vdW-DF3-opt2", "as_run": ["VASP strained the relaxed crystal, in vdW-DF3-opt2."], "in_general": "The cell is strained slightly along each independent direction, its atoms are relaxed, and the elastic constants are read from the stresses, in the ground state's own method and magnetic order. The moduli are Hill's means for a dense polycrystal at 0 K. They say how a perfect crystal gives at first, and nothing of when it yields or breaks. Our DFT code, VASP or ABINIT gives the forces and stresses, and our own scripts fit the constants to them. Outside our DFT code they also relax the atoms, and they correct VASP's stress for its cutoff."}, "notes": ["VASP strained the relaxed crystal, in vdW-DF3-opt2."], "values": {"bulk_modulus_in_GPa": 39, "shear_modulus_in_GPa": 13, "Young's_modulus_in_GPa": 35}, "structure": {"cell": {"a": 6.542}, "sites": [["Cd", "4a", 0, 0, 0], ["Te", "4c", 0.25, 0.25, 0.25]], "relaxed_in": "vdW-DF3-opt2", "starting_structure": "a measured one from the Crystallography Open Database"}, "notes_on_the_results": {"notes": ["Elastic constants in GPa (atoms relaxed under strains of about 1%): C₁₁ = 49.2, C₁₂ = 34.0, C₄₄ = 18.4.", "A polycrystal, by Hill's mean: bulk modulus 39.1 GPa, shear modulus 12.9 GPa, Young's modulus 34.9 GPa, Poisson's ratio 0.35."]}, "run_times": {"this_calculation": ["The learned potential PET-OMat, finite-difference Hessian to precondition DFT's relaxation, 2 runs (2 atoms): 7 s each on 4 vCPUs (AMD EPYC).", "VASP, vdW-DF3-opt2 relaxation in a fixed cell for the elastic constants, 2 runs (2 atoms, 9×9×9 k-mesh, 2 steps): 38 to 43 s each on 16 vCPUs (AMD EPYC).", "Together these used 23 vCPU-minutes."]}}